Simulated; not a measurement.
{"formula": "La2SnO5", "space_group": "Pnma", "property": "surface energy and band edges", "of": {"face": "(0 0 1)", "termination": "O, with O at 0.49 Å and Sn at 1.11 Å beneath it as cut"}, "method": {"name": "r²SCAN on a slab, with HSE06 for the band edges that are marked so", "program": "dft", "known_error": "In our tests on ten faces, ionisation energies were on average 0.4 eV off in HSE06 and 0.8 in r²SCAN, and up to 1.1 and 1.7 too low (MgO), and seven faces' affinities 0.3 and 0.4 eV off on average, and up to 0.9 and 1.2; the surface energy is untested."}, "notes": ["The band edges are the crystal's own, and leave out the face's states in the gap.", "The cut parts a slightly buckled plane of atoms, and a face that ends in the whole plane can have very different values.", "The cut breaks 19.9 La–O (2.43 to 2.96 Å) and 6.6 Sn–O (2.34 Å) bonds per nm², for the two new faces together.", "The slab is bare and stoichiometric. A learned potential (PET-OMat) chose its cut and starting positions, from which r²SCAN relaxed it, with its middle held. A reconstruction may have been missed.", "The values leave out spin–orbit coupling.", "The remaining notes are on the crystal's structure and ground state.", "The gap in r²SCAN is typically 20 to 30% too narrow, by our tests."], "caution": "Some of these results are doubtful; see the notes after them.", "values": {"surface_energy_J_per_m2": 1.23, "ionisation_energy_eV": 5.9, "electron_affinity_eV": 2.42, "ionisation_energy_hse06_eV": 6.58, "electron_affinity_hse06_eV": 2.14, "gap_at_face_eV": 3.34, "empty_surface_states_below_conduction_bottom_eV": 0.15, "tensile_surface_stress_averaged_over_directions_N_per_m": -2.1, "outer_atoms_move_out_from_slab_middle_A": {"O": -0.21}}, "structure": {"cell": {"a": 7.729, "b": 3.896, "c": 16.436}, "sites": [["La", "4c", 0.1204, 0.25, 0.0824], ["La", "4c", 0.1321, 0.25, 0.7445], ["Sn", "4c", 0.1185, 0.25, 0.4286], ["O", "4c", 0.2828, 0.25, 0.3295], ["O", "4c", 0.3448, 0.25, 0.4959], ["O", "4c", 0.3914, 0.25, 0.6719], ["O", "4c", 0.4137, 0.25, 0.9662], ["O", "4c", 0.4122, 0.25, 0.15]], "relaxed_in": "r²SCAN", "starting_structure": "a calculated one from the Alexandria database", "slab": {"atoms": 64, "thickness_A": 32.9, "surface_cell": {"a": 3.9, "b": 7.73, "gamma": 90.0}}}, "ground_state": {"method": "r²SCAN", "program": "dft", "energy_above_hull_meV_per_atom": 54, "magnetic_order": "none"}, "notes_on_the_results": {"notes": ["Relaxing moves O atoms by up to 1.9 Å, so the values are of a face that has rearranged, and may no longer end as it was cut."]}, "run_times": {"this_property": ["The learned potential PET-OMat, first guess at the structure, which DFT may not use (32 atoms): 10 s on 4 vCPUs (AMD EPYC).", "The learned potential PET-OMat, screening and relaxations of candidate slabs, 4 runs: from 98 s (at most 128 atoms, 1 face) to 14 min (at most 128 atoms, 15 faces) on 16 vCPUs (AMD EPYC), summing to 24 min.", "r²SCAN relaxation in a fixed cell, 2 runs (64 atoms, 5 k-points, cell with vacuum): 2.9 min (7 steps) and 15 min (16 steps) on 4 vCPUs.", "r²SCAN relaxation in a fixed cell, 8 runs (cell with vacuum): from 26 s (32 atoms, 15 k-points, 7 steps) to 1.9 min (96 atoms, 12 k-points, 8 steps) on 16 vCPUs, summing to 8.3 min.", "r²SCAN single point, 4 runs: from 17 s (32 atoms, 8 k-points, cell with vacuum) to 3.8 min (64 atoms, 12 k-points, cell with vacuum) on 4 vCPUs (Intel Xeon), summing to 5.2 min.", "r²SCAN single point, 11 runs: from 6 s (32 atoms, 18 k-points, cell with vacuum) to 1.9 min (96 atoms, 12 k-points, cell with vacuum) on 16 vCPUs, summing to 6.8 min.", "r²SCAN single point (64 atoms, 12 k-points, cell with vacuum): 4 s on one H100 GPU.", "r²SCAN single point (32 atoms, 48 k-points): 40 s on 4 vCPUs (Intel Xeon 6975P-C).", "r²SCAN single point with band energies, 5 runs (cell with vacuum): from 59 s (96 atoms, 12 k-points, bands at 15 k-points) to 2.7 min (96 atoms, 16 k-points, bands at 21 k-points) on 16 vCPUs, summing to 9.9 min.", "r²SCAN single point with band energies (32 atoms, 18 k-points, bands at 1 k-point): 13 s on 4 vCPUs (Intel Xeon).", "HSE06 single point with band energies (32 atoms, 18 k-points, bands at 2 k-points): 36 s on 16 vCPUs (AMD EPYC).", "HSE06 single point, 3 runs (cell with vacuum): from 21 s (32 atoms, 8 k-points) to 80 s (64 atoms, 4 k-points) on 16 vCPUs (AMD EPYC), summing to 2.6 min.", "Together these used 16 vCPU-hours and 4 s of an H100.", "These runs were for 5 cuts of its faces together."]}}